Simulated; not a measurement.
{"formula": "La6Mg2CoN", "space_group": "I4/m", "property": "orbital make-up of the electronic states", "method": {"name": "r²SCAN, with Löwdin's projections of the states", "program": "our DFT code", "known_error": "In our tests on 61 crystals, our DFT code and VASP agreed within 0.05 eV on a centre and 1 point on a share nine times in ten, but another choice of orbitals often changes a share by 10 to 60% of itself, and typically moves a centre by 0.1 eV, or by 0.3 for an early metal's d and 0.7 for a metal's p."}, "notes": ["Our DFT code projects the states on free atoms' orbitals, made orthogonal by Löwdin's method, and our own script averages over energy, so counts and shares are approximate.", "A shell's centre is the mean energy of the middle 80% of its filled states, over all its element's atoms, and its marks are the means around their 10% and 90% points. Its count includes its share of the bonds, so a formally empty shell has one too.", "What a shell has below the lowest energy that is counted, as in the 2s bands of N, O and F, is left out, so its count can be short.", "Energies are from the Fermi level, and states are counted down to −12 eV. A shell may have gaps between its marks, so its centre is a mean and needn't be a level. Weight in a distant band can pull a mark far out, and the centre too.", "Densities of states are of both spins, and are converged to about 5%, except beside narrow peaks and in dips. Those at the Fermi level are averaged over about 0.1 eV, so beside a steep edge they take in its tail.", "The rest of the states lies in shells that aren't named, such as most elements' outer s, or in no orbital, as between the atoms. Most metals' empty p shells aren't projected on, so their neighbours' counts and shares take in part of that weight.", "The d shell of La is wide enough to take in part of the neighbours' states, so its weight in the filled states and at the Fermi level can be too high.", "The f shell of La is empty in the free atom, so its count is mixed in from other states, and its weight in the filled states and at the Fermi level depends much on the projection."], "structure": {"cell": {"a": 7.524, "c": 10.646}, "sites": [["La", "4e", 0, 0, 0.2482], ["La", "8h", 0.2301, 0.2975, 0], ["Mg", "4d", 0, 0.5, 0.25], ["Co", "2a", 0, 0, 0], ["N", "2b", 0, 0, 0.5]], "relaxed_in": "r²SCAN", "starting_structure": "a calculated one from the Alexandria database"}, "values": {"filled_shells": {"La 5d": {"electrons_per_atom": 2.2, "centre_eV": -1.31, "lower_mark_eV": -3.3, "upper_mark_eV": -0.1}, "La 4f": {"electrons_per_atom": 0.2, "centre_eV": -1.32, "lower_mark_eV": -3.1, "upper_mark_eV": -0.1}, "Co 3d": {"electrons_per_atom": 8.0, "centre_eV": -1.72, "lower_mark_eV": -2.1, "upper_mark_eV": -1.2}, "N 2p": {"electrons_per_atom": 3.9, "centre_eV": -3.26, "lower_mark_eV": -3.8, "upper_mark_eV": -1.4}}, "states_at_the_fermi_level_per_eV_per_atom": 1.08, "mean_states_per_eV_per_atom_in_ranges_from_the_fermi_level": {"−1.5 to 0 eV": 0.99, "−0.3 to 0 eV": 1.17, "0 to 0.3 eV": 0.97, "0 to 1.5 eV": 1.08}, "shares_at_the_fermi_level_percent": {"La 5d": 71, "La 4f": 5, "Co 3d": 4, "N 2p": 1, "the rest": 18}, "states_at_the_fermi_level_per_eV_per_atom_of_its_element": {"La 5d": 1.29, "La 4f": 0.098, "Co 3d": 0.47, "N 2p": 0.11}}, "ground_state": {"method": "r²SCAN", "program": "our DFT code", "energy_above_hull_meV_per_atom": 99, "magnetic_order": "none"}, "notes_on_the_results": {"notes": ["Within 1.5 eV of the Fermi level the density of states, per eV and atom and averaged over about 0.1 eV, is highest (1.55) at +1.40 eV. Within 1.5 eV of the Fermi level it is lowest (0.69) at −1.10 eV."]}, "run_times": {"this_property": ["Our DFT code, r²SCAN single point with density of states (10 atoms, 7×7×7 k-mesh, 13×13×13 k-mesh for the density of states): 53 s on 16 vCPUs (AMD EPYC)."]}}